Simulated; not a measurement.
{"formula": "Re3As7", "space_group": "Im-3m", "property": "plasma frequency and Fermi velocity", "method": {"name": "r²SCAN", "program": "The DFT code and BoltzTraP2 26.3.1", "known_error": "In our tests on 28 metals, its plasma frequencies missed the measured ones by 13% in the median and were mostly too high, most of all in the magnets Fe and FeSn, at 1.7 and 2.6 times the measured."}, "notes": ["BoltzTraP2 interpolated the bands from 413 irreducible k-points. The sums over the Fermi surface are at 300 K, without spin–orbit coupling. The plasma frequency is Drude's, unscreened. All electrons are taken to have one mean free path λ, which isn't calculated. Correlations that make electrons heavier are left out."], "values": {"plasma_frequency_eV": 1.69, "rms_fermi_velocity_1e5_m_per_s": 1.72, "resistivity_times_mean_free_path_1e-16_ohm_m2": 33.5}, "structure": {"cell": {"a": 8.794}, "sites": [["Re", "12e", 0.3407, 0, 0], ["As", "12d", 0.25, 0, 0.5], ["As", "16f", 0.1659, 0.1659, 0.1659]], "relaxed_in": "r²SCAN", "starting_structure": "a measured one from the Crystallography Open Database"}, "ground_state": {"method": "r²SCAN", "program": "dft", "energy_above_hull_meV_per_atom": 29, "magnetic_order": "none"}, "notes_on_the_results": {"notes": ["On their own k-mesh, these sums have 0.63 states per eV and atom at the Fermi level."]}, "run_times": {"this_property": ["r²SCAN single point with band energies (20 atoms, 5×5×5 k-mesh, bands at 16 k-points): 21 s on 4 vCPUs (AMD EPYC).", "r²SCAN single point with band energies, 8 runs (20 atoms, 5×5×5 k-mesh): from 9 s (bands at 35 k-points) to 48 s (bands at 320 k-points) on 16 vCPUs (AMD EPYC), summing to 4.6 min.", "BoltzTraP2, band interpolation and Boltzmann transport, 5 runs (20 atoms, 6 bands): from 3 s (16 irreducible k-points) to 7 s (413 irreducible k-points) on 4 vCPUs (AMD EPYC), summing to 22 s.", "Together these used 76 vCPU-minutes."]}}